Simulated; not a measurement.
{"formula": "Na2AcPuSe4", "space_group": "P2/m", "property": "electric field gradients and quadrupole couplings", "method": {"name": "r²SCAN+rVV10", "program": "dft", "known_error": "In our tests on 74 crystals, none a known magnet or with a U, 83 quadrupole couplings lay typically 10% from the measured ones, but small ones can be far off, and in four salts with nearly degenerate d orbitals Fe's Mössbauer splittings were mostly 1.6 to 3 times too large."}, "notes": ["The gradients are for atoms at rest. Vzz is the tensor's principal value of largest size. A coupling is the size of eQVzz/h, for the isotope's tabulated quadrupole moment Q (Stone, IAEA, INDC(NDS)-0833, 2021). A site's number counts its element's sites in the structure's order.", "Spin–orbit coupling is left out, which can move the gradients at and beside Pu. In our tests it moved some heavy elements' by next to nothing, and Bi's in Bi₂Se₃ by over half.", "We haven't compared a gradient at Ac with measurement, so the known error doesn't cover it.", "The gradients are those of the magnetic state, whose order, uneven filling of the orbitals or slight distortion can give a site a gradient or an asymmetry that the structure's symmetry forbids. Where it makes a site's atoms differ, the largest is given. An NQR line leaves out the hyperfine field of that order, which would split it.", "The remaining notes are on the crystal's structure and ground state.", "A partly filled 5f shell has several states in r²SCAN, and a calculation can end in one that is up to 0.1 eV per atom above the lowest, with another gap and another ranking of the magnetic orders.", "r²SCAN puts the filled 5f levels of plutonium too high and the empty ones too low, so the real gap may be much wider than r²SCAN's.", "r²SCAN+rVV10 can choose the wrong magnetic order, or give one to a crystal that really has none."], "caution": "The crystal's structure or ground state is in some doubt; see the notes after the results.", "structure": {"cell": {"a": 7.297, "b": 4.355, "c": 7.572, "beta": 110.19}, "sites": [["Na", "1a", 0, 0, 0], ["Na", "1f", 0, 0.5, 0.5], ["Ac", "1e", 0.5, 0.5, 0], ["Pu", "1g", 0.5, 0, 0.5], ["Se", "2m", 0.2533, 0, 0.739], ["Se", "2n", 0.2616, 0.5, 0.2661]], "relaxed_in": "r²SCAN+rVV10", "starting_structure": "a calculated one from the Alexandria database"}, "values": {"sites": {"Na1": {"Vzz_1e21_V_per_m2": -0.1, "asymmetry": 0.53, "Vzz_axis": "at 57° to its shortest bond (to Se)", "isotope": "23Na", "quadrupole_coupling_size_MHz": 0.252, "highest_NQR_line_MHz": 0.132}, "Na2": {"Vzz_1e21_V_per_m2": 0.076, "asymmetry": 0.42, "Vzz_axis": "at 49° to its shortest bond (to Se)", "isotope": "23Na", "quadrupole_coupling_size_MHz": 0.192, "highest_NQR_line_MHz": 0.099}, "Ac": {"Vzz_1e21_V_per_m2": 10.4, "asymmetry": 0.54}, "Pu": {"Vzz_1e21_V_per_m2": null}, "Se1": {"Vzz_1e21_V_per_m2": 2.68, "asymmetry": 0.27}, "Se2": {"Vzz_1e21_V_per_m2": -4.13, "asymmetry": 0.29}}}, "ground_state": {"method": "r²SCAN+rVV10", "program": "dft", "energy_above_hull_meV_per_atom": 11, "magnetic_order": "ferromagnetic", "kind_of_order_is_decided_in_this_method": false}, "notes_on_the_results": {"notes": ["In 10²¹ V/m², Vzz comes out as +6.76 (asymmetry 0.78) at Pu. That isn't given as a value, since the f shell may be partly filled, and this calculation can't be relied on for which of its orbitals are filled.", "The remaining notes are on the crystal's structure and ground state.", "The ground state's moments on plutonium are the spins alone, without the orbital moments that spin–orbit coupling brings. The real moments on plutonium, and their order, may be quite different, or they may vanish.", "The magnetic order is undecided, since the lowest states are too close to rank with confidence.", "The gap depends on the order: in r²SCAN+rVV10 and on the same k-points, another state, with opposed spins and no net moment, has a gap that is 0.13 eV wider."]}, "run_times": {"this_property": ["r²SCAN+rVV10 single point with electric field gradients (8 atoms, 168 k-points, spin-polarised): 69 s on 16 vCPUs (Intel Xeon)."]}}